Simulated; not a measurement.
{"formula": "Dy3Ni6Al2", "space_group": "Im-3m", "property": "vacancy", "of": {"defect": "Ni vacancy", "charge": 0}, "method": {"name": "r²SCAN supercell, relaxed in a fixed cell", "program": "our DFT code", "known_error": "In 25 pure metals the vacancy's energy was 0.3 eV from the measured one on average and up to 1.1 eV off; no alloy or metallic compound was checked, and of magnetic compounds only two oxides, whose O vacancies were 0.3 and 0.9 eV too high."}, "notes": ["It is in a supercell of 88 atoms that repeats every 12.5 Å.", "The 4f electrons of Dy are held in the core, so their moments are left out, and their number can't change beside a vacancy.", "In the compound the chemical potential of Ni is at most its element's, and wherever it is lower, the vacancy costs less by as much.", "The remaining notes are on the crystal's structure and ground state.", "Dy is calculated as trivalent, with its 4f electrons held in the core, so their moment and levels are left out. Its PAW file is pslibrary's, regenerated with an added f projector that was set by agreement with VASP."], "structure": {"cell": {"a": 8.849}, "sites": [["Dy", "12e", 0.2942, 0, 0], ["Ni", "24h", 0, 0.334, 0.334], ["Al", "8c", 0.25, 0.25, 0.25]], "relaxed_in": "r²SCAN", "starting_structure": "a measured one from the Crystallography Open Database"}, "values": {"formation_energy_with_its_atom_put_in_its_element_eV": 1.81, "the_same_with_no_atom_moved_eV": 1.94, "element_as": "ferromagnetic fcc Ni (space group Fm-3m)", "change_of_net_moment_without_4f_moments_muB": 0.0}, "ground_state": {"method": "r²SCAN", "program": "our DFT code", "energy_above_hull_meV_per_atom": 0, "magnetic_order_without_4f_moments": "none"}, "notes_on_the_results": {"notes": ["Relaxing moves the nearest atoms: 2 Al by under 0.01 Å; 6 Ni by 0.06 Å outwards on average; 2 Dy by 0.14 Å inwards.", "A learned potential (PET-OMat) gave DFT its first guess, and found no other low minimum by pushing the atoms around this vacancy."]}, "run_times": {"this_property": ["The learned potential PET-OMat, relaxations of a supercell with a vacancy (87 atoms, 1 defect position): 56 s on 16 vCPUs (AMD EPYC).", "Our DFT code, r²SCAN relaxation in a fixed cell, 2 runs (16 k-points, 4 steps): 38 s (87 atoms) and 60 s (88 atoms) on 16 vCPUs.", "Our DFT code, r²SCAN single point, 5 runs: from 9 s (22 atoms, 500 k-points) to 2.2 min (87 atoms, 5×5×5 k-mesh) on 16 vCPUs, summing to 6.9 min.", "Our DFT code, r²SCAN single point (22 atoms, 4×4×4 k-mesh): 7 s on 4 vCPUs (AMD EPYC).", "Together these used 2.5 vCPU-hours.", "Its runs, timed or not, include those on the perfect crystal, but not any shared ones behind its element's energy."]}}